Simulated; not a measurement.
{"formula": "ThMgPd2Ge2", "space_group": "P-3m1", "property": "electric field gradients and quadrupole couplings", "method": {"name": "r²SCAN", "program": "our DFT code", "known_error": "In our tests on 74 crystals, 83 quadrupole couplings of various elements lay typically 10% from the measured ones, and within 25% four times in five, though small ones can be far off."}, "notes": ["The gradients are for atoms at rest. Vzz is the tensor's principal value of largest size. A coupling is the size of eQVzz/h, for the isotope's tabulated quadrupole moment Q (Stone, IAEA, INDC(NDS)-0833, 2021).", "Spin–orbit coupling is left out, which can move the gradients at and beside Th. In our tests it moved some heavy elements' by next to nothing, and Bi's in Bi₂Se₃ by over half.", "The gradient at Pd is what is left of large parts that cancel. In our repeats of gradients over 0.3 × 10²¹ V/m² that passed our other checks, our DFT code's and VASP's sizes differed by over a quarter at 3 of 36 sites of Pd and 12 of 55 of Pt.", "We haven't compared a gradient at Th with measurement, so the known error doesn't cover it."], "caution": "Some of these results are doubtful; see the notes after them.", "values": {"sites": {"Th": {"Vzz_1e21_V_per_m2": -1.84, "asymmetry": 0.0, "isotope": "229Th", "quadrupole_coupling_size_MHz": 138, "highest_NQR_line_MHz": 41.5}, "Mg": {"Vzz_1e21_V_per_m2": 0.32, "asymmetry": 0.0, "Vzz_axis": "along c", "isotope": "25Mg", "quadrupole_coupling_size_MHz": 1.52, "highest_NQR_line_MHz": 0.456}, "Pd": {"Vzz_1e21_V_per_m2": 4.95, "asymmetry": 0.0, "isotope": "105Pd", "quadrupole_coupling_size_MHz": 79.1, "highest_NQR_line_MHz": 23.7}, "Ge": {"Vzz_1e21_V_per_m2": 4.93, "asymmetry": 0.0, "isotope": "73Ge", "quadrupole_coupling_size_MHz": 23.4, "highest_NQR_line_MHz": 3.9}}}, "structure": {"cell": {"a": 4.337, "c": 6.96}, "sites": [["Th", "1a", 0, 0, 0], ["Mg", "1b", 0, 0, 0.5], ["Pd", "2d", "1/3", "2/3", 0.3242], ["Ge", "2d", "1/3", "2/3", 0.7301]], "relaxed_in": "r²SCAN", "starting_structure": "a calculated one from the Alexandria database"}, "ground_state": {"method": "r²SCAN", "program": "our DFT code", "energy_above_hull_meV_per_atom": 0, "magnetic_order": "none"}, "notes_on_the_results": {"notes": ["At Th, Pd and Ge, a coarser mesh of k-points may change the gradient by up to a quarter, or by 0.04 × 10²¹ V/m² where it is small."]}, "run_times": {"this_property": ["Our DFT code, r²SCAN single point with electric field gradients (6 atoms, 3,600 k-points): 15 s on 16 vCPUs (Intel Xeon).", "Our DFT code, r²SCAN single point with electric field gradients (6 atoms, 2,025 k-points): 12 s on 4 vCPUs (AMD EPYC).", "Together these used 4.8 vCPU-minutes."]}}